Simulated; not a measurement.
{"formula": "NaSm3GeS7", "space_group": "P6_3", "property": "Raman spectrum", "method": {"name": "harmonic modes at Γ, from force constants, Born charges and Raman tensors by perturbation theory in r²SCAN, with Placzek's formula for a powder's areas at 532 nm and 300 K, off resonance", "program": "Our DFT code, with our own scripts for the modes, their symmetries and their areas", "known_error": "In our tests on 40 insulators, half of 110 measured Raman lines were met within 1.4%, and nine in ten within 7%; the line of largest area was the one that is measured strongest in 8 of 10 crystals (whose spectra we took from memory), and no efficiency was set against a measured one."}, "notes": ["Strongest means of largest area. Widths aren't calculated, and a narrow line may stand taller.", "Only a few kinds of bond are examined in naming a mode's motion, so it may also stretch others.", "Our tests of these vibrations against measurement had no crystal with a partly filled 4f shell in the core.", "Stability away from Γ wasn't calculated.", "The remaining notes are on the crystal's structure and ground state.", "Sm is calculated as trivalent, with its 4f electrons held in the core, so their moment and levels are left out. Its PAW file is pslibrary's, regenerated with an added f projector that was set by agreement with VASP.", "Sm's empty 4f level may really lie below the conduction band, and narrow the gap.", "The gap in r²SCAN is usually too narrow, unless a real 4f level lies inside it."], "caution": "Some of these results are doubtful; see the notes after them.", "structure": {"cell": {"a": 10.135, "c": 5.831}, "sites": [["Na", "2a", 0, 0, 0], ["Sm", "6c", 0.1298, 0.361, 0.2769], ["Ge", "2b", "1/3", "2/3", 0.8605], ["S", "2b", "1/3", "2/3", 0.4856], ["S", "6c", 0.0951, 0.2595, 0.7474], ["S", "6c", 0.1046, 0.5849, 0.017]], "relaxed_in": "r²SCAN", "starting_structure": "a calculated one from the Materials Project"}, "values": {"lines_allowed_by_symmetry": 34, "strongest_line_cm-1": 364, "strongest_line_percent_of_area": 42, "strongest_line_efficiency_1e-9_per_cm_per_sr": 1200, "total_efficiency_1e-9_per_cm_per_sr": 3000, "lines": [{"frequency_cm-1": 51, "symmetry": "A", "area_percent_of_strongest": 3, "kinetic_energy_and_motion": "Sm 84%, S 16%"}, {"frequency_cm-1": 79, "symmetry": "E1", "area_percent_of_strongest": "<1", "kinetic_energy_and_motion": "Sm 92%"}, {"frequency_cm-1": 80, "symmetry": "E2", "area_percent_of_strongest": 1, "kinetic_energy_and_motion": "Sm 92%"}, {"frequency_cm-1": 85, "symmetry": "E2", "area_percent_of_strongest": "<1", "kinetic_energy_and_motion": "Sm 74%"}, {"frequency_cm-1": 100, "symmetry": "E2", "area_percent_of_strongest": 2, "kinetic_energy_and_motion": "Sm 80%"}, {"frequency_cm-1": 102, "symmetry": "E1", "area_percent_of_strongest": "<1", "kinetic_energy_and_motion": "Sm 81%"}, {"frequency_cm-1": 116, "symmetry": "A", "area_percent_of_strongest": 6, "kinetic_energy_and_motion": "S 60%, Na 23%; stretches Sm–S"}, {"frequency_cm-1": 117, "symmetry": "E1", "area_percent_of_strongest": 3, "kinetic_energy_and_motion": "Ge 40%, Sm 29%, S 28%"}, {"frequency_cm-1": 124, "symmetry": "E2", "area_percent_of_strongest": 1, "kinetic_energy_and_motion": "Ge 38%, Sm 37%, S 25%"}, {"frequency_cm-1": 132, "symmetry": "A", "area_percent_of_strongest": 6, "kinetic_energy_and_motion": "Sm 45%, S 29%, Ge 27%"}, {"frequency_cm-1": 150, "symmetry": "A", "area_percent_of_strongest": 4, "kinetic_energy_and_motion": "Sm 82%"}, {"frequency_cm-1": 161, "symmetry": "E1", "area_percent_of_strongest": 13, "kinetic_energy_and_motion": "S 69%, Sm 15%, Na 15%"}, {"frequency_cm-1": 181, "symmetry": "E2", "area_percent_of_strongest": "<1", "kinetic_energy_and_motion": "S 88%"}, {"frequency_cm-1": 181, "symmetry": "E1", "area_percent_of_strongest": 10, "kinetic_energy_and_motion": "S 84%; stretches Sm–S"}, {"frequency_cm-1": 188, "symmetry": "E2", "area_percent_of_strongest": 2, "kinetic_energy_and_motion": "S 83%; stretches Sm–S"}, {"frequency_cm-1": 197, "symmetry": "E1", "area_percent_of_strongest": 8, "kinetic_energy_and_motion": "S 93%; stretches Sm–S"}, {"frequency_cm-1": 200, "symmetry": "A", "area_percent_of_strongest": "<1", "kinetic_energy_and_motion": "S 81%; stretches Sm–S"}, {"frequency_cm-1": 201, "symmetry": "E2", "area_percent_of_strongest": 3, "kinetic_energy_and_motion": "S 74%, Na 25%"}, {"frequency_cm-1": 217, "symmetry": "E1", "area_percent_of_strongest": 22, "kinetic_energy_and_motion": "S 95%; bends GeS₄ groups"}, {"frequency_cm-1": 217, "symmetry": "A", "area_percent_of_strongest": 6, "kinetic_energy_and_motion": "S 57%, Na 38%"}, {"frequency_cm-1": 220, "symmetry": "E2", "area_percent_of_strongest": "<1", "kinetic_energy_and_motion": "S 92%; bends GeS₄ groups"}, {"frequency_cm-1": 225, "symmetry": "A", "area_percent_of_strongest": 3, "kinetic_energy_and_motion": "S 65%, Na 24%"}, {"frequency_cm-1": 236, "symmetry": "E1", "area_percent_of_strongest": "<1", "kinetic_energy_and_motion": "S 82%; stretches Sm–S"}, {"frequency_cm-1": 244, "symmetry": "A", "area_percent_of_strongest": 3, "kinetic_energy_and_motion": "S 96%"}, {"frequency_cm-1": 251, "symmetry": "E2", "area_percent_of_strongest": 5, "kinetic_energy_and_motion": "S 80%, Na 17%; stretches Sm–S"}, {"frequency_cm-1": 263, "symmetry": "E2", "area_percent_of_strongest": 1, "kinetic_energy_and_motion": "S 67%, Na 32%; stretches Sm–S"}, {"frequency_cm-1": 268, "symmetry": "A", "area_percent_of_strongest": 1, "kinetic_energy_and_motion": "S 86%; stretches Sm–S"}, {"frequency_cm-1": 277, "symmetry": "E1", "area_percent_of_strongest": 2, "kinetic_energy_and_motion": "S 61%, Na 38%"}, {"frequency_cm-1": 287, "symmetry": "E2", "area_percent_of_strongest": 6, "kinetic_energy_and_motion": "S 93%; stretches Sm–S"}, {"frequency_cm-1": 306, "symmetry": "E1", "area_percent_of_strongest": "<1", "kinetic_energy_and_motion": "S 74%, Na 22%; stretches Sm–S"}, {"frequency_cm-1": 364, "symmetry": "A", "area_percent_of_strongest": 100, "kinetic_energy_and_motion": "S 99%; stretches Ge–S symmetrically"}, {"frequency_cm-1": 376, "symmetry": "E1", "area_percent_of_strongest": 4, "kinetic_energy_and_motion": "S 71%, Ge 29%; stretches Ge–S antisymmetrically"}, {"frequency_cm-1": 388, "symmetry": "E2", "area_percent_of_strongest": 9, "kinetic_energy_and_motion": "S 70%, Ge 30%; stretches Ge–S antisymmetrically"}, {"frequency_cm-1": 426, "symmetry": "A", "area_percent_of_strongest": 7, "kinetic_energy_and_motion": "S 73%, Ge 27%; stretches Ge–S antisymmetrically"}], "optical_modes_by_where_symmetry_allows_them": {"Raman": "12E2", "Raman and infrared": "11A + 11E1", "neither Raman nor infrared": "12B"}, "mean_electronic_permittivity": 6.54}, "ground_state": {"method": "r²SCAN", "program": "our DFT code", "energy_above_hull_meV_per_atom": 18, "magnetic_order_without_4f_moments": "none"}, "notes_on_the_results": {"notes": ["In the vibration at 364 cm⁻¹, with the largest move of an atom taken as 0.1 Å, the first-order changes of length include +0.07 to +0.10 Å for Ge–S (2.19 to 2.23 Å long, and changing most at 2.23) and −0.06 to +0.01 Å for Sm–S (2.84 to 3.22 Å long, and changing most at 3.04).", "For the three strongest lines, the sites with at least 15% of the kinetic energy are: S3 (81%) and S1 (18%) in the A line at 364 cm⁻¹; S3 (70%) in the E1 line at 217 cm⁻¹; S2 (57%), Sm (15%) and Na (15%) in the E1 line at 161 cm⁻¹. An element's sites are numbered in the structure's order.", "With a least direct gap of only 2.66 eV in r²SCAN, the Raman strengths are rough, and in our test a gap of 1.2 eV gave ZnO the wrong strongest line. They grow fast as a gap narrows, so any error in the gap shows in them, and a laser of 2.33 eV that is near the real gap, or above it, gives other strengths, by resonance.", "Polar modes are given at their transverse frequencies, with only the Raman area that is scattered within about 15 cm⁻¹ of those. Their longitudinal and oblique waves scatter at other frequencies, up to 438 cm⁻¹, and are left out of the lines, the total and the shares."]}, "run_times": {"this_property": ["Our DFT code, r²SCAN DFPT Γ-point phonons, permittivity and Born charges with their ground state (24 atoms, 45 k-points, 288-point k-mesh for the field's response in a reduced basis): 31 min on 16 vCPUs (Intel Xeon).", "Our DFT code, r²SCAN DFPT Raman tensors and χ⁽²⁾ with their ground state (24 atoms, 36 k-points, 288-point k-mesh for the field's response in a reduced basis): 82 min on 32 vCPUs (Intel Xeon).", "Together these used 52 vCPU-hours."]}}